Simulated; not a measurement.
{"formula": "Cs6Po2O", "space_group": "P-3m1", "property": "relaxed structure and formation energy", "method": {"name": "r²SCAN+rVV10", "program": "our DFT code", "known_error": "On compounds with a large volume per atom in our tests, it missed measured formation enthalpies by 0.06 eV per atom and volumes by 1.7% on average."}, "notes": ["A learned potential took the relaxation's first steps, and DFT finished it. No distortion of lower symmetry was looked for, except any that an order of spins or orbitals brings, so the crystal may be unstable against one.", "The values with spin–orbit coupling rest on a further run, with no atom moved. All the others leave it out. In our tests on six compounds, our DFT code and VASP differed by 0.01 eV per atom on average in the coupling's effect on the formation energy.", "The hull is built from a list of measured and predicted phases of these elements, in the same method. Most of those were relaxed by a learned potential and then loosely by DFT, which in a few left the potential's cell as it was.", "Without spin–orbit coupling, which lowers free atoms of Tl, Pb, Bi and Po, the cohesive energy is too high.", "The density takes Po's mass number as 209.", "The formation energy is relative to bcc Cs, simple cubic Po and O₂ molecules.", "Our list of phases has no other structure of this formula, so none was compared.", "Nearly all the compounds of Po from which the hull is built are copies of like elements' compounds, so a missing competing phase is likelier than usual.", "Polonium has no stable isotope, so this crystal is radioactive.", "Without spin–orbit coupling, the gap in r²SCAN+rVV10 of a compound of Pb, Bi or Po can be far wider than the real one, as it is in PbTe and Bi₂Te₃.", "With spin–orbit coupling a gap in r²SCAN+rVV10 is usually too narrow, so it needn't be nearer the real one than the gap without."], "structure": {"cell": {"a": 8.211, "c": 6.621}, "sites": [["Cs", "6i", 0.1696, 0.8304, 0.2301], ["Po", "2d", "1/3", "2/3", 0.7479], ["O", "1a", 0, 0, 0]], "relaxed_in": "r²SCAN+rVV10", "before_relaxation": {"source": "a guess, made by putting other elements into another crystal's structure, with its cell estimated from like compounds, by learned potentials and a fit to DFT's volumes", "space_group": "P-3m1", "cell": {"a": 8.258, "c": 6.645}, "sites": [["Cs", "6i", 0.1699, 0.8301, 0.2279], ["Po", "2d", "1/3", "2/3", 0.7479], ["O", "1a", 0, 0, 0]]}}, "values": {"formation_energy_eV_per_atom": -1.207, "energy_above_hull_meV_per_atom": 0, "cohesive_energy_eV_per_atom": 2.59, "band_gap_eV": 1.85, "gap_is_direct": false, "least_direct_gap_eV": 1.94, "density_g_per_cm3": 5.29, "volume_Å3_per_atom": 42.96, "magnetic_order": "none", "formation_energy_with_spin_orbit_eV_per_atom": -1.165, "band_gap_with_spin_orbit_eV": 1.43, "least_direct_gap_with_spin_orbit_eV": 1.48, "dimensions_of_bonding": 3, "is_polar": false, "nearest_neighbours_Å": {"Cs–O": 2.85, "Cs–Po": 3.95}, "neighbours": {"Cs": "1 O at 2.85 Å, 4 Cs (2 at 3.89 and 2 at 4.03 Å) and 4 Po (1 at 3.95, 2 at 4.11 and 1 at 4.15 Å)", "Po": "12 Cs (3 at 3.95, 6 at 4.11 and 3 at 4.15 Å) [anticuboctahedron]", "O": "6 Cs at 2.85 Å [OCs₆ octahedron, angles 86 to 94°]"}, "lowest_mixture_of_other_formulas": [{"formula": "Cs2Po", "space_group": "P6_3/mmc", "share_of_atoms": 0.667, "formation_energy_eV_per_atom": -1.135, "structure_is_by_analogy": true}, {"formula": "Cs2O", "space_group": "R-3m", "share_of_atoms": 0.333, "formation_energy_eV_per_atom": -1.195, "structure_is_from": "the Materials Project"}], "energy_above_that_mixture_meV_per_atom": -52}, "notes_on_the_results": {"notes": ["The relaxed crystal is itself among the listed phases, one built by analogy with a form of Cs₆OTe₂.", "No moments survive from a start with parallel spins.", "The band gap is indirect, from A to Γ. The least direct gap lies at Γ."]}, "run_times": {"relaxation_and_ground_state": ["The learned potential PET-MAD, first guess at the structure, which DFT may not use (9 atoms): 12 s on 4 vCPUs (AMD EPYC).", "Our DFT code, r²SCAN+rVV10 single point, 2 runs (9 atoms): 18 s (18 k-points) and 60 s (36 k-points, spin-polarised) on 4 vCPUs (Intel Xeon).", "Our DFT code, r²SCAN+rVV10 relaxation (9 atoms, 36 k-points, 11 steps): 3.5 min on 4 vCPUs (Intel Xeon).", "Our DFT code, r²SCAN+rVV10 relaxation (9 atoms, 150 k-points, 2 steps): 10 s on 16 vCPUs (AMD EPYC).", "Our DFT code, r²SCAN+rVV10 single point with band energies (9 atoms, 36 k-points, bands at 57 k-points): 16 s on 16 vCPUs (Intel Xeon).", "Our DFT code, r²SCAN+rVV10 single point with band energies (9 atoms, 36 k-points, bands at 25 k-points): 34 s on 4 vCPUs (Intel Xeon).", "Our DFT code, r²SCAN+rVV10+SOC single point with band energies, 2 runs (9 atoms, 18 k-points): 41 s (bands at 10 k-points) and 69 s (with a search for the band edges over many further k-points) on 16 vCPUs.", "Together these used 59 vCPU-minutes."]}}